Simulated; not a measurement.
{"series": "As in place of Si at the dislocations of Si", "what_changes": "the dislocation", "about": "These values are gathered from the members' own records, and the series may have further members that aren't given here. A pair of members is compared in the methods that have both. The methods disagree on it if two put it in opposite orders, each by more than any stated margin, and it's otherwise too close to tell if one is within that margin. Signs are counted likewise. A percentage is null where the mean size is within the margin. Agreement between methods doesn't show that they're right.", "quantities": [{"quantity": "the binding energy at the best place found, with the Fermi level at mid-gap unless a note says otherwise, in eV (positive for attraction)", "methods_and_checks": ["Plane-wave PAW DFT, on periodic arrays of dislocations 1 to 4 nm apart. r²SCAN relaxed the structures, and the other methods are single points. This kind of calculation missed its small check against measurements. In Si, r²SCAN binds neutral O 44% and neutral B 90% more strongly than measured, and neutral Au 53% more weakly, though measurements average over sites. A weaker check of sites, mostly against images of nitride alloys, passed with 9 of 10: in eight cases in GaN, AlN and diamond (four from one experiment) r²SCAN puts the solute on the observed side of the core, as its size alone would, and in GaN it picks the dislocation that gathers more Al, but not the one that gathers more Mg. Binding energies in other hosts, and the charge levels, are unchecked."], "members": [{"member": "30° Shockley partial", "note": "Its charge is +1 at the core and +1 in the perfect crystal.", "r²SCAN": 0.11, "HSE06": 0.12, "dielectric-dependent r²SCAN hybrid": 0.12}, {"member": "90° Shockley partial (double period)", "note": "Its charge is +1 at the core and +1 in the perfect crystal.", "r²SCAN": 0.15, "HSE06": 0.15, "dielectric-dependent r²SCAN hybrid": 0.15}, {"member": "90° Shockley partial (single period)", "note": "Its charge is +1 at the core and +1 in the perfect crystal.", "r²SCAN": 0.15, "HSE06": 0.15, "dielectric-dependent r²SCAN hybrid": 0.15}, {"member": "Frank partial of interstitial type", "note": "Its charge is +1 at the core and +1 in the perfect crystal.", "r²SCAN": 0.32, "HSE06": 0.33, "dielectric-dependent r²SCAN hybrid": 0.33}, {"member": "Frank partial of vacancy type", "note": "Its charge is +1 at the core and +1 in the perfect crystal.", "r²SCAN": 0.35, "HSE06": 0.36, "dielectric-dependent r²SCAN hybrid": 0.36}, {"member": "perfect 60° dislocation (glide set)", "note": "Its charge is +1 at the core and +1 in the perfect crystal. In r²SCAN the clean cell would itself take up charge at that Fermi level, so the neutral line isn't the true reference there.", "r²SCAN": 0.29, "HSE06": 0.27, "dielectric-dependent r²SCAN hybrid": 0.29}, {"member": "Lomer edge dislocation", "note": "Its charge is +1 at the core and +1 in the perfect crystal. Its record lists doubts.", "r²SCAN": 0.32, "HSE06": 0.33, "dielectric-dependent r²SCAN hybrid": 0.33}, {"member": "perfect screw dislocation (glide set)", "note": "Its charge is +1 at the core and +1 in the perfect crystal.", "r²SCAN": 0.09, "HSE06": 0.08, "dielectric-dependent r²SCAN hybrid": 0.09}], "agreement": {"margin": 0.03, "all methods": {"on_each_member's_sign": {"agree": 8, "disagree": 0}, "on_each_pair's_order": {"agree": 19, "disagree": 0, "too_close_to_tell": 9}}, "HSE06 against r²SCAN": {"on_each_member's_sign": {"agree": 8, "disagree": 0}, "on_each_pair's_order": {"agree": 19, "disagree": 0, "too_close_to_tell": 9}, "mean_difference": 0.00125, "mean_absolute_difference_as_percent_of_the_mean_size": 3.9, "mean_absolute_difference_in_changes_between_members_as_percent_of_their_mean_size": 9.9}, "dielectric-dependent r²SCAN hybrid against r²SCAN": {"on_each_member's_sign": {"agree": 8, "disagree": 0}, "on_each_pair's_order": {"agree": 19, "disagree": 0, "too_close_to_tell": 9}, "mean_difference": 0.005, "mean_absolute_difference_as_percent_of_the_mean_size": 2.2, "mean_absolute_difference_in_changes_between_members_as_percent_of_their_mean_size": 4.5}}}]}